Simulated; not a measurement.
{"formula": "Sr2Bi2O2Se3", "space_group": "C2/m", "property": "surface energy and band edges", "of": {"face": "(0 0 1)", "termination": "half a plane of Se, with Bi at 1.10 Å beneath it as cut"}, "method": {"name": "r²SCAN on a slab, with HSE06 for the band edges that are marked so", "program": "dft", "known_error": "In our tests on ten faces, ionisation energies were on average 0.4 eV off in HSE06 and 0.8 in r²SCAN, and up to 1.1 and 1.7 too low (MgO), and seven faces' affinities 0.3 and 0.4 eV off on average, and up to 0.9 and 1.2; the surface energy is untested."}, "notes": ["The band edges are the crystal's own, and leave out the face's states in the gap.", "The cut leaves half of one plane on each side, and a face that ends in a whole plane can have very different values.", "The cut breaks 7.2 Bi–Se (2.99 Å) and 3.6 Sr–Se (3.25 Å) bonds per nm², for the two new faces together.", "The slab is bare and stoichiometric. A learned potential (PET-OMat) chose its cut and starting positions, from which r²SCAN relaxed it, with its middle held. A reconstruction may have been missed.", "The remaining notes are on the crystal's structure and ground state.", "Without spin–orbit coupling, the gap in r²SCAN of a compound of Pb, Bi or Po can be far wider than the real one, as it is in PbTe and Bi₂Te₃.", "With spin–orbit coupling a gap in r²SCAN is usually too narrow, so it needn't be nearer the real one than the gap without."], "values": {"surface_energy_J_per_m2": 0.41, "ionisation_energy_eV": 4.8, "electron_affinity_eV": 3.32, "ionisation_energy_hse06_eV": 4.92, "electron_affinity_hse06_eV": 3.23, "gap_at_face_eV": 1.35, "empty_surface_states_below_conduction_bottom_eV": 0.14, "tensile_surface_stress_averaged_over_directions_N_per_m": 0.4, "outer_atoms_move_out_from_slab_middle_A": {"Se": -0.03}}, "structure": {"cell": {"a": 13.566, "b": 4.101, "c": 9.581, "beta": 123.17}, "sites": [["Sr", "4i", 0.1069, 0, 0.3977], ["Bi", "4i", 0.3086, 0, 0.8624], ["O", "4i", 0.3126, 0, 0.6479], ["Se", "2a", 0, 0, 0], ["Se", "4i", 0.3714, 0, 0.2858]], "relaxed_in": "r²SCAN", "starting_structure": "a measured one from the Crystallography Open Database", "slab": {"atoms": 54, "thickness_A": 24.1, "surface_cell": {"a": 7.09, "b": 8.2, "gamma": 73.2}}}, "ground_state": {"method": "r²SCAN", "program": "dft", "energy_above_hull_meV_per_atom": 0, "magnetic_order": "none"}, "notes_on_the_results": {"notes": ["The values leave out spin–orbit coupling, which takes the crystal's gap from 1.48 to 1.03 eV, and can move both band edges.", "The remaining notes are on the crystal's structure and ground state.", "The crystal's relaxation began in space group P2_1/c with 18 atoms in the primitive cell, and ended within 0.03 Å of the higher symmetry of space group C2/m."]}, "run_times": {"this_property": ["The learned potential PET-OMat, first guess at the structure, which DFT may not use (9 atoms): 8 s on 4 vCPUs (AMD EPYC).", "The learned potential PET-OMat, screening and relaxations of candidate slabs, 3 runs (at most 128 atoms): from 34 s (1 face) to 4.0 min (14 faces) on 16 vCPUs, summing to 5.5 min.", "r²SCAN relaxation in a fixed cell, 6 runs (cell with vacuum): from 9 s (18 atoms, 8 k-points, 6 steps) to 2.0 min (54 atoms, 6 k-points, 9 steps) on 16 vCPUs, summing to 5.2 min.", "r²SCAN single point, 6 runs: from 7 s (9 atoms, 60 k-points) to 22 s (36 atoms, 4 k-points, cell with vacuum) on 4 vCPUs (AMD EPYC), summing to 89 s.", "r²SCAN single point, 6 runs (cell with vacuum): from 15 s (27 atoms, 15 k-points) to 75 s (72 atoms, 9 k-points) on 16 vCPUs, summing to 3.4 min.", "r²SCAN single point with band energies, 3 runs (cell with vacuum): from 24 s (27 atoms, 15 k-points, bands at 35 k-points) to 3.4 min (72 atoms, 9 k-points, bands at 14 k-points) on 16 vCPUs, summing to 4.7 min.", "r²SCAN single point with band energies, 2 runs (9 atoms, bands at 1 k-point): 6 s (81 k-points) and 13 s (36 k-points) on 4 vCPUs.", "HSE06 single point with band energies (9 atoms, 81 k-points, bands at 5 k-points): 30 s on 16 vCPUs (AMD EPYC).", "HSE06 single point, 3 runs (cell with vacuum): from 33 s (18 atoms, 6 k-points) to 2.1 min (45 atoms, 4 k-points) on 16 vCPUs (AMD EPYC), summing to 3.5 min.", "Together these used 6.2 vCPU-hours.", "These runs were for 3 cuts of its faces together."]}}